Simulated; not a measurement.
{"formula": "ZrOsSi", "space_group": "Pnma", "property": "Mössbauer parameters", "of": {"nucleus": "189Os"}, "method": {"name": "r²SCAN", "program": "dft", "known_error": "These runs use's own PAW data, which differ from the ground state's."}, "notes": ["The parameters are for atoms at rest. Velocities are for the γ ray of 36.2 keV. The coupling is eQVzz, for the ground level's tabulated quadrupole moment Q of +860 mb (Stone, IAEA, INDC(NDS)-0833, 2021).", "The isomer shift is against a source of ¹⁸⁹Ir, from the density at the nucleus by a straight line that is fitted to the measured shifts of 5 sites. So few sites, none of them in an alloy, make the known error itself unsure, and three of them are complex ions, which we calculated in salts of our own choice. We haven't compared this nucleus's calculated couplings with measured ones.", "Spin–orbit coupling is left out, which can move the gradients at and beside Os. In our tests it moved some heavy elements' by next to nothing, and Bi's in Bi₂Se₃ by over half.", "Where the asymmetry is near 1, the signs and Vzz's axis say little."], "structure": {"cell": {"a": 6.44, "b": 4.071, "c": 7.41}, "sites": [["Zr", "4c", 0.0083, 0.25, 0.1857], ["Os", "4c", 0.1616, 0.25, 0.5588], ["Si", "4c", 0.2896, 0.25, 0.8794]], "relaxed_in": "r²SCAN", "starting_structure": "a calculated one from the Materials Project"}, "values": {"sites": {"Os": {"isomer_shift_mm_per_s": -0.22, "quadrupole_coupling_mm_per_s": -8.27, "Vzz_1e21_V_per_m2": -11.6, "asymmetry": 0.83, "Vzz_axis": "at 71° to its shortest bond (to Si)"}}}, "ground_state": {"method": "r²SCAN", "program": "dft", "energy_above_hull_meV_per_atom": 5, "magnetic_order": "none"}, "notes_on_the_results": {"notes": ["By Löwdin's projections in the DFT code, Os's d orbitals hold 7.16 electrons, and dxy + dx²−y² − (dxz + dyz)/2 − dz² is 0.00, with z along the axis of Vzz. These counts move charge from anions to cations, so they compare only between sites with like neighbours, and to about 0.03 electron. A positive imbalance makes Vzz more positive, but uneven p orbitals, which aren't counted, often outweigh it.", "The remaining notes are on the crystal's structure and ground state.", "The crystal lies 5 meV per atom above another structure of this formula, one built by analogy with a form of HfOsSi, in space group Ima2."]}, "run_times": {"this_property": ["r²SCAN single point with electric field gradients (12 atoms, 924 k-points): 1.9 min on 4 vCPUs (Intel Xeon).", "r²SCAN single point with electric field gradients on a coarser k-mesh as a check (12 atoms, 450 k-points): 18 s on 4 vCPUs (Intel Xeon).", "r²SCAN single point (12 atoms, 450 k-points): 31 s on 4 vCPUs (AMD EPYC).", "Together these used 11 vCPU-minutes."]}}